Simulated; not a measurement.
{"material": "monolayer BiOCl on In(101)", "family": "contacts to monolayer semiconductors", "design": {"channel": "BiOCl", "contact": "In", "face": null}, "system": "monolayer BiOCl on In(101)", "channel": "BiOCl", "contact": "In", "contact_structure": "body-centred tetragonal", "contact_face": "(101)", "method": "One unstrained sheet on a slab of the contact, relaxed in r²SCAN+rVV10 by our DFT code, with 0.1 eV of Gaussian smearing, from a structure that the learned potential PET-MAD had chosen and relaxed. The Fermi level and the electrostatic potential are from r²SCAN+rVV10 single points in our DFT code. The work of separation is from r²SCAN+rVV10 single points on the whole and its two parts, in our DFT code. The free sheet's HSE06 band edges, from our DFT code, with spin–orbit shifts from HSE06 runs with and without the coupling in our DFT code, are placed by the electrostatic potential at the sheet's innermost atoms. The values are the cells' weighted mean. The check against measurements used spin–orbit shifts from r²SCAN+rVV10 in VASP, and wasn't repeated with the shifts that are used here.", "check_against_measurements": {"summary": "Against published spectra of 18 monolayers on clean conductors (such as those of Bruix et al.), hole barriers were 0.20 eV off (root mean square, and 0.64 at worst), and the change from one channel to another 0.13 eV off, while three monolayer transistors' electron barriers (Xing et al. and Liu et al.) were 0.16 to 0.63 eV under the calculated ones. The change from one contact to another is much less sure: in those spectra it was 0.23 eV off, no better than predicting no change (0.20), and in devices, mostly of thicker flakes that were calculated as one sheet, it was 0.34 eV off against 0.42, a gain that rests on one laboratory's series, with only 5 of 14 large calculated changes measured at half their size or more. One more measured contact gave no result, as its relaxation didn't settle. A later comparison, with one spectrum each of MoSSe, WSSe, PtTe₂, phosphorene, arsenene and PbI₂ (such as that of Sakano et al.), was worse: their hole barriers were 0.38 eV off (0.73 for phosphorene), and a change of channel 0.41 eV, against 0.73 for predicting none. Beyond those, only the dichalcogenides of Mo and W, PtSe₂, InSe and GaSe were compared. The other properties, the metallic compounds and most of the other contacts weren't.", "properties": {"electron barrier": {"bar": "missed, with an error of 0.23 eV in a change of contact in spectra, against 0.20 for predicting no change, though it met the bar in devices and, over all the spectra, for a change of channel", "least_change_taken_as_resolved": "0.45 eV"}, "hole barrier": {"bar": "missed, with an error of 0.23 eV in a change of contact in spectra, against 0.20 for predicting no change, though it met the bar in devices and, over all the spectra, for a change of channel", "least_change_taken_as_resolved": "0.45 eV"}}, "failed": {"a barrier's change between two contacts, against spectra": "an error in a change of 0.23 eV, against a bar of 0.40 and 0.20 for predicting no change, though it beat that against devices"}}, "limits": "This is an ideal, clean and static contact to an undoped sheet, unlike a metal that is evaporated straight onto one. The free sheet's edges are moved rigidly, which leaves out the contact's screening of the gap and the mixing of their states. Barriers read from transistors can be far lower. Only pure Fe, Co and Ni have spin, and no charge density wave is looked for, though a contact's free top layer can relax into one. The sheet can shift one thin slab's work function by up to about 0.3 eV.", "caution": "Some of these results are doubtful; see the notes after them.", "definitions": "The electron barrier is the sheet's conduction edge less the Fermi level, and the hole barrier the Fermi level less its valence edge. The spacing is between the two facing planes of atoms. The work of separation parts the two without letting either relax.", "free_sheet": {"structure": "matlockite type", "lattice_A": [3.851, 3.851], "ionisation_energy_eV": 8.152, "electron_affinity_eV": 4.731}, "values": {"electron_barrier_eV": -0.427, "hole_barrier_eV": 3.848, "work_function_of_slab_underside_eV": 3.927, "vacuum_level_change_on_adding_sheet_eV": 0.413, "rigid_work_of_separation_J_per_m2": 0.285, "spacing_between_outer_planes_A": 3.287}, "cells": [{"contact_thickness": "4 planes", "contact_strains": [0.0241, -0.0309], "area_A2": 103.84, "weight": 0.5, "values": {"electron_barrier_eV": -0.44, "hole_barrier_eV": 3.861, "work_function_of_slab_underside_eV": 3.863, "vacuum_level_change_on_adding_sheet_eV": 0.457, "rigid_work_of_separation_J_per_m2": 0.29, "spacing_between_outer_planes_A": 3.274}, "largest_force_eV_per_A": 0.02, "structure_from_learned_potential": {"cell_A": [[3.851, 7.703, 0.0], [-11.554, 3.851, 0.0], [0.0, 0.0, 30.648]], "symbols": ["Bi", "Cl", "Bi", "O", "O", "Cl", "Bi", "Cl", "Bi", "O", "O", "Cl", "Bi", "Cl", "Bi", "O", "O", "Cl", "Bi", "Cl", "Bi", "O", "O", "Cl", "Bi", "Cl", "Bi", "O", "O", "Cl", "Bi", "Cl", "Bi", "O", "O", "Cl", "Bi", "Cl", "Bi", "O", "O", "Cl", "In", "In", "In", "In", "In", "In", "In", "In", "In", "In", "In", "In", "In", "In", "In", "In", "In", "In", "In", "In", "In", "In", "In", "In", "In", "In", "In", "In", "In", "In", "In", "In", "In", "In", "In", "In", "In", "In", "In", "In", "In", "In", "In", "In"], "positions_A": [[-7.696, 4.243, 22.266], [-5.772, 6.168, 23.645], [-5.765, 6.158, 19.745], [-7.696, 6.168, 20.98], [-5.769, 4.243, 20.985], [-7.691, 4.252, 18.264], [-7.697, 8.092, 22.262], [-5.77, 10.017, 23.643], [-5.763, 10.014, 19.747], [-7.697, 10.015, 20.977], [-5.768, 8.092, 20.982], [-7.7, 8.096, 18.258], [-3.847, 4.24, 22.271], [-1.918, 6.164, 23.648], [-1.924, 6.166, 19.745], [-3.843, 6.165, 20.988], [-1.922, 4.236, 20.988], [-3.84, 4.244, 18.266], [-3.846, 8.093, 22.269], [-1.921, 10.019, 23.647], [-1.918, 10.012, 19.742], [-3.842, 10.018, 20.985], [-1.92, 8.092, 20.986], [-3.819, 8.089, 18.265], [0.003, 0.385, 22.264], [1.934, 2.312, 23.642], [1.93, 2.311, 19.745], [0.004, 2.308, 20.983], [1.932, 0.386, 20.981], [0.002, 0.373, 18.262], [0.003, 4.235, 22.268], [1.933, 6.162, 23.644], [1.92, 6.164, 19.746], [0.003, 6.162, 20.989], [1.93, 4.238, 20.982], [0.0, 4.222, 18.27], [0.003, 8.088, 22.27], [1.934, 10.013, 23.647], [1.921, 10.018, 19.749], [0.003, 10.017, 20.99], [1.928, 8.088, 20.985], [-0.008, 8.096, 18.27], [-4.999, 9.726, 15.066], [-2.168, 8.023, 15.252], [0.736, 6.335, 15.065], [-8.078, 8.362, 15.222], [-5.331, 6.558, 15.076], [-2.476, 4.918, 15.159], [0.36, 3.187, 15.168], [-8.458, 5.18, 15.155], [-5.643, 3.415, 15.128], [-2.767, 1.78, 15.083], [-0.011, 0.009, 15.214], [-6.648, 9.906, 12.374], [-3.847, 8.156, 12.374], [-1.046, 6.405, 12.374], [1.755, 4.654, 12.374], [-6.999, 6.755, 12.374], [-4.198, 5.005, 12.374], [-1.396, 3.254, 12.374], [-10.15, 5.355, 12.374], [-7.349, 3.604, 12.374], [-4.548, 1.853, 12.374], [2.105, 7.806, 12.374], [-8.395, 10.009, 9.724], [-5.594, 8.259, 9.724], [-2.793, 6.508, 9.724], [0.008, 4.757, 9.724], [-8.745, 6.858, 9.724], [-5.944, 5.107, 9.724], [-3.143, 3.357, 9.724], [-0.342, 1.606, 9.724], [-9.095, 3.707, 9.724], [-2.443, 9.659, 9.724], [0.358, 7.908, 9.724], [1.413, 6.26, 7.0], [-7.341, 8.361, 7.0], [-4.54, 6.611, 7.0], [-1.738, 4.86, 7.0], [1.063, 3.109, 7.0], [-7.691, 5.21, 7.0], [-4.89, 3.459, 7.0], [-2.089, 1.709, 7.0], [-10.842, 3.81, 7.0], [-4.189, 9.762, 7.0], [-1.388, 8.011, 7.0]]}, "structure_after_dft": {"cell_A": [[3.851, 7.703, 0.0], [-11.554, 3.851, 0.0], [0.0, 0.0, 30.648]], "symbols": ["Bi", "Cl", "Bi", "O", "O", "Cl", "Bi", "Cl", "Bi", "O", "O", "Cl", "Bi", "Cl", "Bi", "O", "O", "Cl", "Bi", "Cl", "Bi", "O", "O", "Cl", "Bi", "Cl", "Bi", "O", "O", "Cl", "Bi", "Cl", "Bi", "O", "O", "Cl", "Bi", "Cl", "Bi", "O", "O", "Cl", "In", "In", "In", "In", "In", "In", "In", "In", "In", "In", "In", "In", "In", "In", "In", "In", "In", "In", "In", "In", "In", "In", "In", "In", "In", "In", "In", "In", "In", "In", "In", "In", "In", "In", "In", "In", "In", "In", "In", "In", "In", "In", "In", "In"], "positions_A": [[-7.697, 4.238, 22.241], [-5.774, 6.164, 23.624], [-5.769, 6.16, 19.716], [-7.698, 6.164, 20.969], [-5.772, 4.238, 20.971], [-7.695, 4.236, 18.307], [-7.697, 8.09, 22.24], [-5.773, 10.015, 23.623], [-5.768, 10.014, 19.718], [-7.698, 10.015, 20.968], [-5.772, 8.089, 20.97], [-7.698, 8.089, 18.307], [-3.847, 4.238, 22.243], [-1.92, 6.163, 23.624], [-1.923, 6.165, 19.716], [-3.847, 6.163, 20.972], [-1.922, 4.237, 20.972], [-3.846, 4.24, 18.307], [-3.847, 8.089, 22.242], [-1.922, 10.016, 23.624], [-1.92, 10.013, 19.715], [-3.846, 10.015, 20.972], [-1.921, 8.089, 20.972], [-3.841, 8.088, 18.306], [0.004, 0.385, 22.241], [1.931, 2.312, 23.622], [1.931, 2.312, 19.72], [0.004, 2.311, 20.97], [1.931, 0.386, 20.97], [0.004, 0.385, 18.307], [0.004, 4.237, 22.242], [1.931, 6.163, 23.623], [1.927, 6.165, 19.72], [0.004, 6.163, 20.972], [1.93, 4.238, 20.97], [-0.001, 4.236, 18.31], [0.004, 8.089, 22.243], [1.931, 10.014, 23.624], [1.927, 10.018, 19.719], [0.004, 10.015, 20.973], [1.93, 8.089, 20.971], [-0.004, 8.091, 18.309], [-4.95, 9.777, 15.028], [-2.136, 8.028, 15.04], [0.693, 6.287, 15.017], [-8.081, 8.388, 15.051], [-5.299, 6.613, 15.032], [-2.476, 4.887, 15.034], [0.326, 3.14, 15.032], [-8.44, 5.236, 15.033], [-5.643, 3.464, 15.034], [-2.815, 1.738, 15.024], [-0.02, -0.008, 15.048], [-6.648, 9.906, 12.351], [-3.847, 8.156, 12.351], [-1.046, 6.405, 12.351], [1.755, 4.654, 12.351], [-6.999, 6.755, 12.351], [-4.198, 5.005, 12.351], [-1.396, 3.254, 12.351], [-10.15, 5.355, 12.351], [-7.349, 3.604, 12.351], [-4.548, 1.853, 12.351], [2.105, 7.806, 12.351], [-8.395, 10.009, 9.77], [-5.594, 8.259, 9.77], [-2.793, 6.508, 9.77], [0.008, 4.757, 9.77], [-8.745, 6.858, 9.77], [-5.944, 5.107, 9.77], [-3.143, 3.357, 9.77], [-0.342, 1.606, 9.77], [-9.095, 3.707, 9.77], [-2.443, 9.659, 9.77], [0.358, 7.908, 9.77], [1.413, 6.26, 7.116], [-7.341, 8.361, 7.116], [-4.54, 6.611, 7.116], [-1.738, 4.86, 7.116], [1.063, 3.109, 7.116], [-7.691, 5.21, 7.116], [-4.89, 3.459, 7.116], [-2.089, 1.709, 7.116], [-10.842, 3.81, 7.116], [-4.189, 9.762, 7.116], [-1.388, 8.011, 7.116]]}}, {"contact_thickness": "5 planes", "contact_strains": [0.0241, -0.0309], "area_A2": 103.84, "weight": 0.5, "values": {"electron_barrier_eV": -0.413, "hole_barrier_eV": 3.835, "work_function_of_slab_underside_eV": 3.992, "vacuum_level_change_on_adding_sheet_eV": 0.368, "rigid_work_of_separation_J_per_m2": 0.279, "spacing_between_outer_planes_A": 3.3}, "largest_force_eV_per_A": 0.011, "structure_from_learned_potential": {"cell_A": [[3.851, 7.703, 0.0], [-11.554, 3.851, 0.0], [0.0, 0.0, 33.394]], "symbols": ["Bi", "Cl", "Bi", "O", "O", "Cl", "Bi", "Cl", "Bi", "O", "O", "Cl", "Bi", "Cl", "Bi", "O", "O", "Cl", "Bi", "Cl", "Bi", "O", "O", "Cl", "Bi", "Cl", "Bi", "O", "O", "Cl", "Bi", "Cl", "Bi", "O", "O", "Cl", "Bi", "Cl", "Bi", "O", "O", "Cl", "In", "In", "In", "In", "In", "In", "In", "In", "In", "In", "In", "In", "In", "In", "In", "In", "In", "In", "In", "In", "In", "In", "In", "In", "In", "In", "In", "In", "In", "In", "In", "In", "In", "In", "In", "In", "In", "In", "In", "In", "In", "In", "In", "In", "In", "In", "In", "In", "In", "In", "In", "In", "In", "In", "In"], "positions_A": [[-7.692, 4.244, 25.01], [-5.768, 6.17, 26.39], [-5.761, 6.16, 22.488], [-7.692, 6.169, 23.724], [-5.764, 4.244, 23.729], [-7.686, 4.253, 21.009], [-7.692, 8.094, 25.006], [-5.765, 10.019, 26.388], [-5.759, 10.016, 22.49], [-7.693, 10.017, 23.721], [-5.764, 8.094, 23.726], [-7.695, 8.097, 21.003], [-3.842, 4.241, 25.015], [-1.913, 6.166, 26.394], [-1.919, 6.168, 22.489], [-3.839, 6.167, 23.733], [-1.917, 4.238, 23.733], [-3.835, 4.245, 21.011], [-3.842, 8.094, 25.013], [-1.917, 10.021, 26.393], [-1.913, 10.014, 22.486], [-3.838, 10.019, 23.73], [-1.915, 8.093, 23.731], [-3.815, 8.091, 21.011], [0.008, 0.386, 25.008], [1.938, 2.313, 26.387], [1.934, 2.313, 22.489], [0.009, 2.31, 23.728], [1.937, 0.388, 23.725], [0.006, 0.376, 21.007], [0.008, 4.236, 25.012], [1.938, 6.163, 26.389], [1.925, 6.166, 22.49], [0.008, 6.164, 23.734], [1.935, 4.239, 23.726], [0.004, 4.225, 21.015], [0.008, 8.09, 25.015], [1.939, 10.015, 26.392], [1.926, 10.02, 22.493], [0.008, 10.018, 23.735], [1.933, 8.089, 23.73], [-0.004, 8.098, 21.016], [-4.986, 9.721, 17.811], [-2.154, 8.024, 17.999], [0.757, 6.346, 17.81], [-8.061, 8.365, 17.957], [-5.32, 6.55, 17.824], [-2.454, 4.927, 17.901], [0.38, 3.196, 17.909], [-8.442, 5.179, 17.896], [-5.629, 3.41, 17.873], [-2.747, 1.793, 17.828], [0.008, 0.015, 17.951], [-6.648, 9.906, 15.113], [-3.847, 8.156, 15.113], [-1.046, 6.405, 15.113], [1.755, 4.654, 15.113], [-6.999, 6.755, 15.113], [-4.198, 5.005, 15.113], [-1.396, 3.254, 15.113], [-10.15, 5.355, 15.113], [-7.349, 3.604, 15.113], [-4.548, 1.853, 15.113], [2.105, 7.806, 15.113], [-8.395, 10.009, 12.423], [-5.594, 8.259, 12.423], [-2.793, 6.508, 12.423], [0.008, 4.757, 12.423], [-8.745, 6.858, 12.423], [-5.944, 5.107, 12.423], [-3.143, 3.357, 12.423], [-0.342, 1.606, 12.423], [-9.095, 3.707, 12.423], [-2.443, 9.659, 12.423], [0.358, 7.908, 12.423], [1.413, 6.26, 9.739], [-7.341, 8.361, 9.739], [-4.54, 6.611, 9.739], [-1.738, 4.86, 9.739], [1.063, 3.109, 9.739], [-7.691, 5.21, 9.739], [-4.89, 3.459, 9.739], [-2.089, 1.709, 9.739], [-10.842, 3.81, 9.739], [-4.189, 9.762, 9.739], [-1.388, 8.011, 9.739], [-0.334, 6.363, 7.0], [-9.087, 8.464, 7.0], [-6.286, 6.713, 7.0], [-3.485, 4.963, 7.0], [-0.684, 3.212, 7.0], [-9.437, 5.313, 7.0], [-6.636, 3.562, 7.0], [-3.835, 1.812, 7.0], [2.817, 7.764, 7.0], [-5.936, 9.865, 7.0], [-3.135, 8.114, 7.0]]}, "structure_after_dft": {"cell_A": [[3.851, 7.703, 0.0], [-11.554, 3.851, 0.0], [0.0, 0.0, 33.394]], "symbols": ["Bi", "Cl", "Bi", "O", "O", "Cl", "Bi", "Cl", "Bi", "O", "O", "Cl", "Bi", "Cl", "Bi", "O", "O", "Cl", "Bi", "Cl", "Bi", "O", "O", "Cl", "Bi", "Cl", "Bi", "O", "O", "Cl", "Bi", "Cl", "Bi", "O", "O", "Cl", "Bi", "Cl", "Bi", "O", "O", "Cl", "In", "In", "In", "In", "In", "In", "In", "In", "In", "In", "In", "In", "In", "In", "In", "In", "In", "In", "In", "In", "In", "In", "In", "In", "In", "In", "In", "In", "In", "In", "In", "In", "In", "In", "In", "In", "In", "In", "In", "In", "In", "In", "In", "In", "In", "In", "In", "In", "In", "In", "In", "In", "In", "In", "In"], "positions_A": [[-7.696, 4.238, 25.062], [-5.772, 6.164, 26.446], [-5.768, 6.16, 22.535], [-7.697, 6.164, 23.791], [-5.77, 4.238, 23.793], [-7.692, 4.238, 21.132], [-7.696, 8.09, 25.061], [-5.771, 10.015, 26.446], [-5.767, 10.014, 22.537], [-7.697, 10.015, 23.79], [-5.77, 8.089, 23.791], [-7.697, 8.09, 21.128], [-3.846, 4.238, 25.064], [-1.919, 6.163, 26.447], [-1.921, 6.165, 22.536], [-3.845, 6.163, 23.794], [-1.92, 4.237, 23.794], [-3.845, 4.238, 21.131], [-3.846, 8.089, 25.063], [-1.92, 10.016, 26.447], [-1.919, 10.013, 22.535], [-3.845, 10.015, 23.793], [-1.92, 8.089, 23.794], [-3.837, 8.088, 21.132], [0.006, 0.386, 25.062], [1.932, 2.312, 26.445], [1.933, 2.312, 22.538], [0.006, 2.311, 23.793], [1.932, 0.386, 23.791], [0.005, 0.384, 21.13], [0.006, 4.237, 25.064], [1.932, 6.163, 26.446], [1.929, 6.164, 22.539], [0.006, 6.163, 23.794], [1.932, 4.238, 23.792], [0.003, 4.235, 21.134], [0.006, 8.089, 25.064], [1.933, 10.014, 26.447], [1.929, 10.017, 22.538], [0.006, 10.015, 23.794], [1.931, 8.088, 23.793], [0.001, 8.092, 21.132], [-5.088, 9.71, 17.827], [-2.275, 7.971, 17.844], [0.554, 6.237, 17.82], [-8.22, 8.319, 17.828], [-5.434, 6.548, 17.836], [-2.599, 4.838, 17.832], [0.191, 3.08, 17.824], [-8.58, 5.164, 17.825], [-5.774, 3.402, 17.846], [-2.952, 1.688, 17.831], [-0.165, -0.077, 17.83], [-6.648, 9.906, 15.053], [-3.847, 8.156, 15.053], [-1.046, 6.405, 15.053], [1.755, 4.654, 15.053], [-6.999, 6.755, 15.053], [-4.198, 5.005, 15.053], [-1.396, 3.254, 15.053], [-10.15, 5.355, 15.053], [-7.349, 3.604, 15.053], [-4.548, 1.853, 15.053], [2.105, 7.806, 15.053], [-8.395, 10.009, 12.371], [-5.594, 8.259, 12.371], [-2.793, 6.508, 12.371], [0.008, 4.757, 12.371], [-8.745, 6.858, 12.371], [-5.944, 5.107, 12.371], [-3.143, 3.357, 12.371], [-0.342, 1.606, 12.371], [-9.095, 3.707, 12.371], [-2.443, 9.659, 12.371], [0.358, 7.908, 12.371], [1.413, 6.26, 9.693], [-7.341, 8.361, 9.693], [-4.54, 6.611, 9.693], [-1.738, 4.86, 9.693], [1.063, 3.109, 9.693], [-7.691, 5.21, 9.693], [-4.89, 3.459, 9.693], [-2.089, 1.709, 9.693], [-10.842, 3.81, 9.693], [-4.189, 9.762, 9.693], [-1.388, 8.011, 9.693], [-0.334, 6.363, 6.946], [-9.087, 8.464, 6.946], [-6.286, 6.713, 6.946], [-3.485, 4.963, 6.946], [-0.684, 3.212, 6.946], [-9.437, 5.313, 6.946], [-6.636, 3.562, 6.946], [-3.835, 1.812, 6.946], [2.817, 7.764, 6.946], [-5.936, 9.865, 6.946], [-3.135, 8.114, 6.946]]}}], "notes_on_the_results": {"notes": ["in the slab's own method the sheet's conduction edge lies at −0.21 eV from the Fermi level, so with 0.1 eV of smearing electrons enter that band and hold the Fermi level there; the electron barrier uses HSE06's edge with its spin–orbit shift, which lies at −0.21 eV from that one", "a negative electron barrier means that there is none, and its size is overstated, by up to 0.21 eV, since in the slab's own method, which has no spin–orbit coupling, that band begins to fill so much later"]}, "run_times": ["starting structure from the learned potential PET-MAD, 2 runs (86 to 97 atoms): 30 s each on 16 vCPUs (Intel Xeon).", "r²SCAN+rVV10 relaxation in our DFT code (86 atoms): 358 s on 16 vCPUs (AMD EPYC).", "r²SCAN+rVV10 single point in our DFT code, 2 runs (86 to 97 atoms): 126 to 210 s each on 60 vCPUs (AMD EPYC, Intel Xeon).", "r²SCAN+rVV10 single points on the whole and its two parts in our DFT code (86 atoms): 184 s on 16 vCPUs (AMD EPYC).", "r²SCAN+rVV10 relaxation in our DFT code (97 atoms): 375 s on 60 vCPUs (AMD EPYC).", "r²SCAN+rVV10 single points on the whole and its two parts in our DFT code (97 atoms): 284 s on 60 vCPUs (Intel Xeon).", "HSE06 run on the free sheet of BiOCl for its spin–orbit shifts, without the coupling, started from r²SCAN, in our DFT code (6 atoms): 737 s on 16 vCPUs (Intel Xeon).", "HSE06 run on the free sheet of BiOCl for its spin–orbit shifts, with the coupling, started from r²SCAN, in our DFT code (6 atoms): 1,462 s on 16 vCPUs (Intel Xeon)."]}